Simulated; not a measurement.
{"formula": "SrFeRhSi2", "space_group": "I-4m2", "property": "magnetic ground state among collinear orders", "method": {"name": "r²SCAN", "program": "dft", "known_error": "On metals of V to Ni other than oxides and halides in our tests, it told rightly whether a magnet has a net moment or is an antiferromagnet in 82 of 96, made strong magnets' net moments 14% too large on average, and gave moments to 13 of 22 that have no magnetic order. Its competing phases and elements may have used any of our builds. Put on one zero, their energies agreed within 0.13 meV per atom in nine of ten, but about one magnetic run in fifty ended in another state."}, "notes": ["The moments are spins alone, and a site's is that within a sphere whose radius is about 0.4 of its atom's shortest bond.", "r²SCAN puts the magnetic metals Cr, Fe and Co too low in energy beside many of their compounds, so one that has been made can seem unstable, most of all where that element is among its competing phases.", "Plain r²SCAN's moments in the antiferromagnetic metals that we tested were about right where the measured ones are large, but 1 to 2 μB too high where those are about 2 μB or less. Plain r²SCAN also gives moments, small or large, to many metals that have no magnetic order."], "caution": "Some of these results are doubtful; see the notes after them.", "values": {"magnetic_order": "antiferromagnetic", "kind_of_order_is_decided_in_this_method": true, "net_moment_μB_per_formula_unit": 0.0, "site_moments_μB": {"Fe": [2.09, -2.09], "Si": [0.07, -0.07, 0.0]}, "list_of_orders": [{"order": "the ground state's order (spins opposed in half of the Fe–Fe pairs at 4.10 Å and half at 6.00 Å)", "energy_meV_per_magnetic_atom": -122}, {"order": "spins opposed in all of the Fe–Fe pairs at 4.10 Å and half at 6.00 Å", "energy_meV_per_magnetic_atom": -51}, {"order": "parallel spins (1.6 μB on Fe)", "energy_meV_per_magnetic_atom": 0}, {"order": "spins opposed in none of the Fe–Fe pairs at 4.10 Å and all at 6.00 Å (1.5 μB on Fe)", "energy_meV_per_magnetic_atom": 3.6}]}, "structure": {"cell": {"a": 4.099, "c": 10.509}, "sites": [["Sr", "2a", 0, 0, 0], ["Fe", "2c", 0, 0.5, 0.25], ["Rh", "2d", 0, 0.5, 0.75], ["Si", "4e", 0, 0, 0.362]], "relaxed_in": "r²SCAN", "starting_structure": "a calculated one, made by putting other elements into a structure from the Materials Project or the Crystallography Open Database and relaxing it with the learned potential PET-OMat"}, "ground_state": {"method": "r²SCAN", "program": "dft", "energy_above_hull_meV_per_atom": 70}, "notes_on_the_results": {"notes": ["By their coarse meshes of k-points, the list's energies can be several meV off.", "Spins are opposed in half of the Fe–Fe pairs at 4.10 Å and in all at 5.80 Å. The spins form alternating (101) layers, 3.8 Å apart.", "This is the lowest state found from 11 collinear starts. The list's distances and energies, per Fe, are from rougher runs with fewer k-points, on one structure close to the final one. With the two compared states relaxed and with the full k-points, this state lies 114 meV per Fe below parallel spins.", "In its magnetic order, a distortion strains the crystal by up to 0.6% and shifts atoms by up to 0.02 Å, which is averaged out in the structure that is given."]}}